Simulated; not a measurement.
{"formula": "MgCu2Zn", "space_group": "P4/mmm", "property": "optical response and colour of a metal", "method": {"name": "r²SCAN", "program": "dft", "known_error": "In our tests on 21 metals, its reflectance near 633 nm missed the measured one by 4 percentage points in the median, but by 19 to 28 in copper, TiN and AuAl₂, and in an earlier test by 38 in VN."}, "notes": ["The spectrum is that of independent particles, without local fields or spin–orbit coupling. The free electrons' damping isn't calculated, but taken as 0.1 eV. The transitions between bands are smeared by 0.1 eV, and their lifetimes, which would smooth peaks and dips, are left out.", "A reflectance is a flat surface's at normal incidence, and the colour is that of its mirror reflection in daylight. They and ε are means over polarisations. The film is free-standing and has that mean ε, and the sunlight is AM1.5G. The sphere is far smaller than the wavelength, and a value for a range is a mean over photon energy. The dip is the lowest clear local minimum from 390 to 750 nm, and its place is only rough.", "r²SCAN puts the filled d bands of Cu too high, so any transitions from them begin too low, in a true metal by some tenths of an eV.", "The lowest plasmon is taken as the first energy at which ε₁ rises through zero with an ε₂ under 2, or under 5 if that zero is sharp. The strongest peak of energy loss can lie far higher. Over 8 eV ε₁ often grazes zero, so the plasmon can be many eV wide, and another zero could have counted. Its energy hasn't been tested against measurement."], "values": {"unscreened_plasma_energy_of_free_electrons_eV": 8.72, "least_unscreened_plasma_energy_over_polarisations_eV": 8.49, "polarisation_of_plasmon_and_onset": "none, as they are those of the mean ε", "lowest_plasmon_eV": 12.66, "interband_onset_eV": null, "reflectance_percent": {"450 nm": 65, "550 nm": 43, "633 nm": 71, "650 nm": 76}, "permittivity_at_633_nm": {"ε1": -8.4, "ε2": 5.8}, "dip_in_reflectance": {"wavelength_nm": 560, "reflectance_percent": 41}, "interband_ε2": {"0.5 eV": 14, "0.75 eV": 19, "1 eV": 9.6, "1.25 eV": 6.0, "1.5 eV": 4.7, "2 eV": 5.0, "3 eV": 11, "5 eV": 3.7}, "plasmonic_quality_−ε1/ε2_at_633_nm": 1.4, "colour_CIELAB": {"L*": 76, "a*": 17, "b*": -13, "C*": 21}, "sunlight_absorbed_by_an_opaque_piece_percent": 22, "daylight_through_a_10_nm_film_percent": 38, "width_of_hyperbolic_range_eV": 0.0, "absorption_of_a_small_sphere_in_water_um2_per_um3": {"400 to 700 nm": 18, "700 to 1350 nm": 1.7}, "mean_interband_ε2_from_800_to_2500_nm": 10}, "structure": {"cell": {"a": 3.027, "c": 6.006}, "sites": [["Mg", "1a", 0, 0, 0], ["Cu", "2h", 0.5, 0.5, 0.2772], ["Zn", "1b", 0, 0, 0.5]], "relaxed_in": "r²SCAN", "starting_structure": "a calculated one from the Alexandria database"}, "ground_state": {"method": "r²SCAN", "program": "dft", "energy_above_hull_meV_per_atom": 69, "magnetic_order": "none"}, "notes_on_the_results": {"notes": ["The free electrons' plasma energy is 8.72 eV (8.8 across c and 8.5 along c). The mean ε₁ first rises through zero at 2.20 eV, but with an ε₂ of 9.7 that is too damped to count as a plasmon. The lowest zero that is sharp, or has little loss, is the plasmon at 12.66 eV.", "Up to 8 eV, the mean ε₂ of the transitions between bands has a local peak of 20 at 2.6 eV. It is already over 1 at 0.3 eV, the lowest energy that is looked at, so no onset is given. A clear window, in which it stays under 1 just above the plasmon, is looked for only where the plasmon lies under 5 eV.", "At 633 nm, depending on the polarisation, it reflects 73% across c and 68% along c, a contrast of 5 points.", "Between 0.5 and 5 eV, a small sphere of it in water absorbs with its most prominent peak at 2.08 eV, where its cross-section for each volume is 34 μm² per μm³ and ε is −4.0 + 5.9i for the polarisation that absorbs most. By 5 eV that cross-section has risen further, to 140. The sphere's plasmon needs ε₁ near −3.5 and a small ε₂.", "From 2.33 eV to 2.45 eV, ε₁ is negative for one polarisation and positive for another. But to count as hyperbolic it has to be larger in size than ε₂ in both, and no such range is 0.05 eV wide. Within that stretch it comes nearest at 2.39 eV, where ε is 1.3 + 16i across c and −1.4 + 19i along c."]}, "run_times": {"this_property": ["r²SCAN single point with independent-particle optics (4 atoms, 980 k-points, 245-point k-mesh for the optics, 49 bands, k·p interpolation between the k-points): 25 s on 4 vCPUs (AMD EPYC)."]}}